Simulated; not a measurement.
{"reaction": "[GaMe2(OiPr)]2 → 2 GaMe2(OiPr)", "what": "Splitting the dimer of isopropoxodimethylgallium, in the gas", "ligands": {"Me": "methyl", "OiPr": "isopropoxo"}, "about": "Each species is calculated as one uncharged molecule in vacuum, in its lowest form found, whatever its form in a real solid, liquid or vapour. Molecules are chosen to fill series, and some have never been made.", "series": ["Splitting the dimer of MMe2(OiPr), in the gas", "Splitting the dimer of Ga(OiPr)Z2, in the gas", "Splitting the dimer of GaMe2Z, in the gas"], "method": {"program": "The DFT code, in Gaussian basis sets, with all electrons and scalar relativity (X2C).", "structures": "Shapes, conformers and spins were searched with the learned potential OrbMol-v2. The lowest few of each spin were then relaxed in PBE0-D3(BJ), which also gave the harmonic vibrations. That used x2c-TZVPPall on C and H, and the energies' basis on other atoms.", "energies": "Single points on those structures, each with a search for lower electronic states, in x2c-TZVPPall (quadruple zeta from K on) with added diffuse functions, and with no counterpoise correction. Open shells are unrestricted, and so is a singlet where that lowers it. Each species has the spin that is lowest in ωB97M-V, which is the main method. ωB97M(2) is a double hybrid.", "CCSD(T)": "On restricted Hartree–Fock orbitals, in x2c-TZVPPall, plus MP2's change on going to x2c-QZVPPall with added diffuse functions. Hf to Hg instead have cc-pwCVTZ-PP and cc-pwCVQZ-PP, with core potentials. The valence is correlated, with any shells just under it, and the rest is frozen. It isn't extrapolated to a complete basis.", "thermal_terms": "An ideal gas at 1 bar, of rigid rotors with PBE0-D3(BJ)'s unscaled harmonic vibrations. The entropy of modes under about 100 cm⁻¹ is damped by Grimme's formula. Only one conformer counts, so entropies and free energies of floppy molecules are rough. All the methods share these terms, and the spin–orbit shift.", "charges_and_bond_orders": "Intrinsic charges and spin populations come from the DFT code's own form of intrinsic atomic orbitals, and bond orders are Wiberg–Mayer indices in similar orbitals.", "spin_orbit_coupling": "Only degenerate radicals' first-order lowering is counted, from their PBE0 orbitals, or for a free atom from the DFT code's built-in PBE atom."}, "check_against_measurements": "This reaction counts as unchecked, as the check had too few cases like it. On 20 measured enthalpies of splitting dimers (halides of Li, Na, K, Al, Ga, In, Sn and Fe, and Al2Me6), ωB97M-V is off by a mean of 5 kJ/mol (3.1%), and passes the marks that were set beforehand.", "check_of_the_search": "Of 139 random reactions that were searched again, with 2.5 times the effort and other random starts, 0 of 263 species and 2 of 32 saddles came out over 4 kJ/mol lower. The largest fall in a barrier was 41 kJ/mol (13%). The reaction enthalpies moved by a mean of 0.1 kJ/mol (0.04%). That leaves out 1 whose repeat hadn't ended.", "products_less_reactants": {"enthalpy_at_298_K_kJ_per_mol": {"ωB97M-V": 195.3, "PBE0-D3(BJ)": 186.6, "r²SCAN-D4": 191.6, "ωB97M(2)": 193.5, "CCSD(T)": 199.0}, "agreement": "The 5 values agree on its sign. They span 12 kJ/mol, or 6% of ωB97M-V's.", "its_parts_kJ_per_mol": {"ωB97M-V electronic energy": 201.9, "spin–orbit shift": 0.0, "PBE0-D3(BJ) zero-point energy": -7.3, "heating to 298 K": 0.8}, "PBE0-D3(BJ)_entropy_at_298_K_J_per_mol_K": 228, "ωB97M-V_Gibbs_energy_at_1_bar_kJ_per_mol": {"298 K": 127, "500 K": 81, "700 K": 37}, "D3(BJ)_dispersion's_part_of_PBE0's_value_kJ_per_mol": 35.6}, "ceilings_on_the_rate": {"method": "A rough ceiling, as no path was searched: the equilibrium constant, times the rate at which the two products would rejoin if every collision of hard spheres 5 Å across did so, and at most kT/h. A barrier to rejoining, a change of spin or the need to line up makes the real rate lower, perhaps by powers of ten. It's the forward rate alone, in the high-pressure limit, so a small molecule at a reactor's pressure can be far slower, and a surface far faster. The rates aren't checked against measurements, and an error of 10 kJ/mol changes one 8-fold at 300 °C. The methods share their entropies, whose error can be tenfold too, and isn't in the spread.", "200 °C": {"log10_of_the_rate_per_s": {"ωB97M-V": -0.3, "PBE0-D3(BJ)": 0.6, "r²SCAN-D4": 0.1, "ωB97M(2)": -0.1, "CCSD(T)": -0.7}, "spread_across_methods_in_powers_of_ten": 1.4, "in_ωB97M-V": {"set_by": "the products' parting", "ΔH_kJ_per_mol": 193, "log10_of_the_prefactor_of_exp(−ΔH/RT)_per_s": 21.0}}, "300 °C": {"log10_of_the_rate_per_s": {"ωB97M-V": 3.4, "PBE0-D3(BJ)": 4.2, "r²SCAN-D4": 3.7, "ωB97M(2)": 3.5, "CCSD(T)": 3.0}, "spread_across_methods_in_powers_of_ten": 1.1, "in_ωB97M-V": {"set_by": "the products' parting", "ΔH_kJ_per_mol": 191, "log10_of_the_prefactor_of_exp(−ΔH/RT)_per_s": 20.8}}, "400 °C": {"log10_of_the_rate_per_s": {"ωB97M-V": 5.9, "PBE0-D3(BJ)": 6.6, "r²SCAN-D4": 6.2, "ωB97M(2)": 6.1, "CCSD(T)": 5.6}, "spread_across_methods_in_powers_of_ten": 1.0, "in_ωB97M-V": {"set_by": "the products' parting", "ΔH_kJ_per_mol": 190, "log10_of_the_prefactor_of_exp(−ΔH/RT)_per_s": 20.6}}}, "species": [{"species": "[GaMe2(OiPr)]2", "name": "isopropoxodimethylgallium dimer", "formula": "C10H26Ga2O2", "spin": "singlet", "starts_relaxed": {"by the learned potential": 64, "by DFT, until clearly higher": 3}, "in_PBE0-D3(BJ)": {"bonds_to_the_centre": [{"ligand": "Me", "count": 4, "distances_Å": {"Ga–C": 1.958}, "bond_order": 0.86, "relaxed_force_constant_N_per_m": 234, "ligand's_intrinsic_charge_e": -0.31}, {"ligand": "OiPr", "count": 2, "binds": "bridging", "distances_Å": {"Ga–O": [1.961, 1.962]}, "sum_of_those_bonds'_orders": 0.97, "ligand's_intrinsic_charge_e": -0.34}], "angles_degrees": {"C–Ga–C": [129], "C–Ga–O": [108, 110], "O–Ga–O": [81]}, "distance_between_the_centres_Å": 2.978, "bond_order_between_the_centres": 0.03, "centre's_charge_e": {"intrinsic": 0.96, "Bader": 1.55}, "dipole_moment_D": 0.0, "highest_filled_level_eV": -6.89, "orbital_gap_eV": 6.58, "zero_point_energy_kJ_per_mol": 897.1, "entropy_at_298_K_J_per_mol_K": 665, "strongest_harmonic_infrared_bands_[cm⁻¹,km/mol]": [[610, 188], [749, 153], [997, 195], [1157, 205], [3128, 156]], "atoms_Å": "Ga 0.000 0.000 0.000; C -0.300 0.341 1.904; H -1.233 0.891 2.041; H 0.508 0.949 2.317; H -0.370 -0.580 2.486; C -0.948 -1.215 -1.207; H -0.634 -2.244 -1.016; H -2.031 -1.170 -1.078; H -0.716 -0.985 -2.249; C 4.216 -0.794 -0.035; C 2.832 -0.748 0.579; C 2.350 -2.133 0.961; O 1.923 -0.171 -0.346; H 4.205 -1.400 -0.944; H 4.933 -1.228 0.664; H 4.568 0.208 -0.290; H 2.866 -0.124 1.483; H 3.030 -2.591 1.682; H 2.300 -2.771 0.076; H 1.359 -2.094 1.418; Ga 2.223 1.552 -1.232; C 2.523 1.210 -3.136; H 3.448 0.646 -3.270; H 1.708 0.616 -3.553; H 2.610 2.131 -3.716; C 3.171 2.769 -0.026; H 2.839 3.794 -0.201; H 4.252 2.740 -0.171; H 2.956 2.524 1.016; C -1.992 2.354 -1.189; C -0.610 2.301 -1.808; C -0.124 3.683 -2.196; O 0.300 1.723 -0.886; H -1.974 2.962 -0.282; H -2.710 2.790 -1.886; H -2.347 1.355 -0.929; H -0.651 1.675 -2.710; H -0.805 4.142 -2.915; H -0.067 4.323 -1.313; H 0.864 3.639 -2.657"}}, {"species": "GaMe2(OiPr)", "name": "isopropoxodimethylgallium", "formula": "C5H13GaO", "spin": "singlet", "starts_relaxed": {"by the learned potential": 32, "by DFT, until clearly higher": 2}, "in_PBE0-D3(BJ)": {"bonds_to_the_centre": [{"ligand": "Me", "count": 2, "distances_Å": {"Ga–C": 1.953}, "bond_order": 0.87, "relaxed_force_constant_N_per_m": 234, "ligand's_intrinsic_charge_e": -0.3}, {"ligand": "OiPr", "count": 1, "distances_Å": {"Ga–O": 1.792}, "bond_order": 0.85, "relaxed_force_constant_N_per_m": 340, "ligand's_intrinsic_charge_e": -0.44}], "angles_degrees": {"C–Ga–C": [130], "C–Ga–O": [112, 118]}, "centre's_charge_e": {"intrinsic": 1.03, "Bader": 1.47}, "dipole_moment_D": 1.54, "highest_filled_level_eV": -7.43, "orbital_gap_eV": 7.0, "zero_point_energy_kJ_per_mol": 444.9, "entropy_at_298_K_J_per_mol_K": 447, "strongest_harmonic_infrared_bands_[cm⁻¹,km/mol]": [[657, 54], [778, 82], [1022, 101], [1166, 114], [3129, 92]], "atoms_Å": "Ga 0.000 0.000 0.000; C -0.622 -1.696 0.742; H -1.449 -2.101 0.159; H -0.984 -1.539 1.762; H 0.180 -2.434 0.781; C -0.998 1.466 -0.796; H -1.690 1.895 -0.069; H -0.316 2.246 -1.135; H -1.590 1.118 -1.644; C 4.060 -0.262 -0.044; C 2.712 -0.562 0.582; C 2.753 -0.419 2.093; O 1.763 0.319 0.026; H 4.007 -0.366 -1.129; H 4.356 0.764 0.185; H 4.830 -0.940 0.333; H 2.449 -1.605 0.344; H 3.500 -1.082 2.535; H 2.998 0.610 2.362; H 1.782 -0.666 2.531"}}], "notes_on_the_results": {"remarks": ["The dimer is bridged by 2 OiPr."]}, "run_times": ["search over shapes, conformers and spins, with the learned potential OrbMol-v2, 2 runs (20 to 40 atoms): 175 to 1,010 s each on 4 vCPUs (AMD EPYC).", "PBE0-D3(BJ) relaxations and vibrations, in the DFT code (40 atoms): 1,034 s on 16 vCPUs (AMD EPYC).", "single points in four functionals, with PBE0's charges and bond orders, in the DFT code (40 atoms): 346 s on 16 vCPUs (AMD EPYC).", "PBE0-D3(BJ) relaxations and vibrations, in the DFT code (20 atoms): 191 s on 8 vCPUs (AMD EPYC).", "single points in four functionals, with PBE0's charges and bond orders, in the DFT code (20 atoms): 103 s on 8 vCPUs (AMD EPYC).", "CCSD(T) in a triple-zeta basis, and MP2 in a quadruple-zeta one, in the DFT code (40 atoms): 122 s on one H200.", "CCSD(T) in a triple-zeta basis, and MP2 in a quadruple-zeta one, in the DFT code (20 atoms): 318 s on 16 vCPUs (AMD EPYC)."]}